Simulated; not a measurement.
{"material": "amorphous As₄₄Ge₂₂Se₃₄", "family": "infrared chalcogenide glasses", "design": {"base": "As", "second": "Ge", "second_percent": 22, "third": "Se", "third_percent": 34, "fourth": null, "fourth_percent": 0}, "nominal_atomic_percent": {"As": 44.0, "Ge": 22.0, "Se": 34.0}, "method": "One cell of this glass, which learned potentials quenched from the melt and DFT then relaxed. One cell's values scatter about the glass's. The melts were cooled under a load, which was chosen to bring six trial glasses near their measured densities. So fast a quench leaves more disorder than a real glass has, and the composition may really crystallise or unmix. VASP then calculated the cells in r²SCAN+rVV10 at one k-point, without spin. A cell counts as relaxed if no force is over 0.15 eV/Å. A learned potential proposes how the ions follow a strain or a field, and directions in which it slides are pinned. That can leave one cell's modulus a fifth too high. The moduli are Voigt's averages, an upper bound. Neighbours are counted within 0.4 Å of the sum of their covalent radii but not across four-membered rings, and their means are over the atoms. The mean bond length averages each kind of bond's median. The formation energy is from the elements' crystals and molecules, whose runs had their own cutoff and k-meshes, with no correction. The electrons' responses are plain r²SCAN's. The spectrum is of independent electrons on a finer mesh, with the empty bands raised by HSE06's shift. Tauc's line is fitted where α is 100,000 to 400,000 per cm. The index is at 1550 nm, from that spectrum alone. The index leaves out the defects' absorption, below the Tauc gap or under 0.25 eV in r²SCAN. A nearly gapless cell's index can be a fifth from the others'.", "check_against_measurements": {"summary": "Against measurements on chalcogenide films and glasses, this method's mean error, and its root-mean-square error in a change, were: density 3% low and 4% (32 cases, and 1 with no value); Young's modulus 14% low and 20% (32 cases); index 7% high and 11% (18 cases); dielectric constant κ 4% high and 24% (8 cases, and 2 with no value); Tauc gap 22% low and 29% (27 cases). Over amorphous materials of all sorts, they were 1% high and 2% for 50 bond lengths, and 1% high and 13% for 53 coordination numbers. Between like materials the Tauc gap did no better than predicting no change. There were too few cases to judge dielectric constant κ. No formation energy or thermal conductivity was compared.", "properties": {"density": {"bar": "met", "least_change_taken_as_resolved": "10%"}, "Young's modulus": {"bar": "missed, with an error in a change of 20%, against a bar of 13% and 44% for predicting no change", "least_change_taken_as_resolved": "22%"}, "refractive index": {"bar": "missed, with an error in a change of 11%, against a bar of 3.5% and 22% for predicting no change", "least_change_taken_as_resolved": "13%"}, "mean bond length": {"bar": "missed, with an error in a change of 2.7% among films, against a bar of 2% and 22% for predicting no change", "least_change_taken_as_resolved": "4%"}, "mean coordination number": {"bar": "missed, with an error in a change of 13% (15% among films), against a bar of 10% and 69% for predicting no change", "least_change_taken_as_resolved": "17%"}}, "failed": {"Tauc gap, between like materials": "an error in a change of 29%, against a bar of 9% and 24% for predicting no change"}}, "atoms_in_the_cell": {"As": 44, "Ge": 22, "Se": 34}, "density_g_per_cm3": 4.69, "youngs_modulus_gpa": 25.221, "mean_coordination": 2.9, "mean_bond_length_angstrom": 2.448, "formation_energy_ev_per_atom": -0.041, "bulk_modulus_gpa": 18.072, "shear_modulus_gpa": 9.95, "failures": [], "structure_from_the_learned_potential": {"cubic_cell_side_angstrom": 13.95, "positions_angstrom": {"As": [[11.192, 11.738, 9.581], [2.575, 10.143, 13.878], [6.642, 5.54, 8.506], [3.89, 3.976, 8.883], [6.735, 1.97, 10.606], [13.704, 0.052, 9.241], [9.581, 12.884, 6.414], [9.299, 4.81, 5.856], [4.19, 8.386, 2.528], [13.166, 11.899, 8.076], [8.666, 2.538, 6.779], [0.832, 13.401, 11.373], [1.006, 9.792, 12.007], [4.078, 8.156, 0.005], [9.776, 11.107, 2.976], [7.748, 2.791, 12.744], [6.456, 5.953, 10.988], [13.344, 11.672, 12.441], [4.043, 11.681, 12.542], [9.744, 10.444, 6.262], [2.083, 1.28, 5.788], [10.504, 9.666, 8.497], [4.527, 10.314, 5.028], [10.885, 0.16, 12.87], [12.719, 1.575, 6.354], [9.151, 13.565, 2.874], [6.007, 11.863, 3.838], [7.685, 11.589, 11.649], [5.176, 3.809, 11.013], [6.026, 8.643, 6.056], [13.875, 9.76, 5.295], [10.673, 6.215, 8.934], [10.56, 11.022, 0.633], [7.671, 8.122, 4.257], [8.47, 5.107, 12.17], [10.956, 2.602, 7.778], [2.02, 2.682, 9.934], [10.207, 2.483, 12.87], [2.322, 11.536, 10.728], [11.528, 4.889, 7.016], [8.67, 6.587, 7.5], [3.481, 3.181, 12.844], [4.453, 12.074, 1.966], [2.139, 7.344, 3.283]], "Ge": [[1.576, 8.591, 6.758], [4.755, 3.232, 3.931], [9.595, 4.423, 10.122], [2.148, 12.562, 3.036], [12.011, 13.167, 6.289], [12.268, 7.242, 2.746], [7.794, 3.427, 8.878], [12.362, 4.132, 0.797], [7.521, 10.152, 2.847], [11.321, 7.456, 13.849], [8.792, 10.027, 13.283], [5.975, 6.738, 3.068], [11.511, 0.309, 2.985], [4.122, 11.75, 7.107], [4.119, 4.76, 0.701], [9.345, 13.118, 0.48], [3.056, 6.897, 5.628], [1.876, 0.89, 8.27], [7.5, 10.209, 7.261], [1.14, 5.718, 8.286], [4.346, 0.556, 1.64], [12.565, 0.463, 0.699]], "Se": [[13.085, 8.656, 1.008], [10.027, 8.342, 12.077], [4.257, 0.975, 13.18], [2.276, 12.821, 5.584], [2.925, 9.962, 8.23], [12.284, 5.534, 12.831], [7.16, 13.059, 13.522], [0.068, 4.035, 9.541], [1.563, 4.957, 6.103], [5.975, 5.061, 4.827], [4.409, 1.897, 5.885], [8.273, 9.326, 9.389], [0.119, 12.532, 0.656], [2.557, 6.341, 13.707], [3.814, 13.627, 8.878], [9.621, 13.345, 8.758], [7.053, 9.176, 0.723], [11.056, 2.565, 10.283], [6.36, 5.523, 1.022], [10.222, 3.188, 1.273], [12.814, 12.608, 4.112], [0.019, 7.778, 8.429], [6.405, 12.219, 7.811], [2.965, 4.316, 2.768], [11.689, 2.307, 4.308], [1.214, 9.638, 3.316], [2.249, 1.06, 2.546], [10.051, 7.029, 1.879], [13.3, 5.101, 2.74], [6.098, 1.982, 2.435], [13.832, 2.403, 0.081], [5.638, 10.308, 11.373], [12.34, 7.865, 5.035], [3.193, 6.19, 9.387]]}}, "structure_relaxed_by_dft": {"cubic_cell_side_angstrom": 13.897, "positions_angstrom": {"As": [[11.15, 11.726, 9.57], [2.533, 10.174, 13.797], [6.572, 5.547, 8.367], [3.829, 3.957, 8.817], [6.709, 1.956, 10.537], [13.639, 0.08, 9.216], [9.562, 12.867, 6.37], [9.311, 4.829, 5.747], [4.158, 8.378, 2.566], [13.128, 11.849, 8.069], [8.66, 2.571, 6.662], [0.841, 13.38, 11.359], [0.891, 9.693, 12.005], [4.025, 8.17, 0.018], [9.756, 11.068, 2.975], [7.686, 2.81, 12.682], [6.416, 5.971, 10.883], [13.24, 11.635, 12.358], [3.973, 11.612, 12.294], [9.708, 10.407, 6.245], [2.105, 1.233, 5.841], [10.531, 9.638, 8.466], [4.475, 10.292, 5.024], [10.801, 0.162, 12.81], [12.739, 1.527, 6.356], [9.1, 13.519, 2.862], [5.93, 11.87, 3.824], [7.648, 11.508, 11.522], [5.138, 3.82, 10.953], [5.984, 8.629, 6.03], [13.798, 9.747, 5.334], [10.611, 6.247, 8.834], [10.49, 10.966, 0.621], [7.672, 8.132, 4.252], [8.44, 5.121, 12.092], [10.947, 2.604, 7.711], [2.033, 2.643, 9.973], [10.154, 2.506, 12.841], [2.168, 11.402, 10.55], [11.552, 4.877, 6.968], [8.598, 6.617, 7.394], [3.471, 3.239, 12.82], [4.387, 12.033, 1.908], [2.116, 7.304, 3.371]], "Ge": [[1.62, 8.541, 6.732], [4.826, 3.195, 3.938], [9.544, 4.435, 10.031], [2.08, 12.551, 2.983], [11.989, 13.078, 6.237], [12.183, 7.248, 2.809], [7.735, 3.438, 8.782], [12.31, 4.136, 0.831], [7.47, 10.158, 2.856], [11.263, 7.438, 13.821], [8.709, 9.974, 13.225], [5.964, 6.737, 3.077], [11.47, 0.333, 2.955], [4.128, 11.65, 7.15], [4.169, 4.803, 0.728], [9.257, 13.047, 0.448], [3.142, 6.81, 5.689], [1.907, 0.839, 8.309], [7.467, 10.177, 7.254], [1.1, 5.688, 8.288], [4.341, 0.578, 1.592], [12.515, 0.453, 0.671]], "Se": [[13.014, 8.657, 1.054], [9.969, 8.3, 12.022], [4.261, 1.037, 13.06], [2.167, 12.73, 5.623], [3.205, 9.676, 8.246], [12.233, 5.517, 12.796], [7.075, 12.995, 13.386], [0.066, 3.952, 9.537], [1.586, 4.865, 6.15], [6.096, 5.004, 4.822], [4.47, 1.795, 5.863], [8.289, 9.193, 9.338], [0.102, 12.452, 0.647], [2.499, 6.324, 13.747], [3.769, 13.474, 9.026], [9.569, 13.314, 8.7], [6.918, 9.248, 0.721], [11.025, 2.556, 10.149], [6.407, 5.588, 0.988], [10.158, 3.181, 1.293], [12.765, 12.551, 4.052], [13.878, 7.755, 8.374], [6.423, 12.182, 7.839], [3.067, 4.344, 2.811], [11.807, 2.315, 4.297], [1.123, 9.574, 3.335], [2.247, 1.083, 2.524], [9.972, 7.011, 1.909], [13.242, 5.1, 2.773], [6.129, 1.975, 2.37], [13.763, 2.414, 0.063], [5.611, 10.194, 11.222], [12.368, 7.717, 5.136], [3.13, 6.151, 9.451]]}}, "run_times": ["melt and quench on a learned NEP in LAMMPS, and an anneal on PET-MAD-S 1.6, 6 runs (100 atoms): 823 to 996 s each on 4 vCPUs (AMD EPYC, Intel Xeon).", "r²SCAN+rVV10 relaxation in VASP, 6 runs (100 atoms): 412 to 1,402 s each on 16 vCPUs (AMD EPYC, Intel Xeon).", "r²SCAN response to a field in VASP, 4 runs (100 atoms): 1,516 to 4,083 s each on 16 vCPUs (AMD EPYC, Intel Xeon).", "r²SCAN+rVV10 force constants in VASP, 3 runs (100 atoms): 419 to 675 s each on 16 vCPUs (AMD EPYC, Intel Xeon).", "r²SCAN+rVV10 elastic constants in VASP, 6 runs (100 atoms): 637 to 1,459 s each on 16 vCPUs (AMD EPYC).", "HSE06 levels in VASP, 4 runs (100 atoms): 131 to 210 s each on 16 vCPUs (AMD EPYC, Intel Xeon).", "r²SCAN optical spectrum in VASP, 4 runs (100 atoms): 516 to 710 s each on 16 vCPUs (AMD EPYC)."]}